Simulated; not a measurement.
{"formula": "Cu3(PO4)2", "space_group": "P-1", "property": "orbital make-up of the electronic states", "method": {"name": "r²SCAN, with Löwdin's projections of the states", "program": "our DFT code", "known_error": "In our tests on 61 crystals, our DFT code and VASP agreed within 0.05 eV on a centre and 1 point on a share nine times in ten, but another choice of orbitals often changes a share by 10 to 60% of itself, and typically moves a centre by 0.1 eV, or by 0.3 for an early metal's d and 0.7 for a metal's p."}, "notes": ["Our DFT code projects the states on free atoms' orbitals, made orthogonal by Löwdin's method, and our own script averages over energy, so counts and shares are approximate.", "A shell's centre is the mean energy of the middle 80% of its filled states, over all its element's atoms, and its marks are the means around their 10% and 90% points. Its count includes its share of the bonds, so a formally empty shell has one too.", "What a shell has below the lowest energy that is counted, as in the 2s bands of N, O and F, is left out, so its count can be short.", "Energies are from the valence-band top, and states are counted down to −12 eV. A shell may have gaps between its marks, so its centre is a mean and needn't be a level. Weight in a distant band can pull a mark far out, and the centre too.", "The shares of the highest filled and the lowest empty state are means over any states that are degenerate with them. Those within 0.3 eV can differ, since a flatter band nearby can outweigh that state.", "The rest of the states lies in shells that aren't named, such as most elements' outer s, or in no orbital, as between the atoms. Most metals' empty p shells aren't projected on, so their neighbours' counts and shares take in part of that weight.", "The remaining notes are on the crystal's structure and ground state.", "r²SCAN can choose the wrong magnetic order, or give one to a crystal that really has none."], "caution": "The crystal's structure or ground state is in some doubt; see the notes after the results.", "values": {"filled_shells": {"Cu 3d": {"electrons_per_atom": 9.2, "centre_eV": -2.13, "lower_mark_eV": -4.8, "upper_mark_eV": -0.8}, "P 3p": {"electrons_per_atom": 1.1, "centre_eV": -6.14, "lower_mark_eV": -7.5, "upper_mark_eV": -2.6}, "O 2p": {"electrons_per_atom": 5.1, "centre_eV": -4.02, "lower_mark_eV": -7.6, "upper_mark_eV": -1.1}}, "shares_within_0.3_eV_of_the_valence_band_top_percent": {"Cu 3d": 49, "O 2p": 48, "P 3p": 1, "the rest": 3}, "shares_within_0.3_eV_of_the_conduction_band_bottom_percent": {"Cu 3d": 67, "O 2p": 27, "P 3p": 1, "the rest": 5}, "shares_of_the_highest_filled_state_percent": {"O 2p": 54, "Cu 3d": 43, "P 3p": 1, "the rest": 2}, "shares_of_the_lowest_empty_state_percent": {"Cu 3d": 69, "O 2p": 24, "P 3p": 2, "the rest": 6}}, "structure": {"cell": {"a": 4.843, "b": 5.362, "c": 6.175, "alpha": 72.96, "beta": 87.22, "gamma": 68.59}, "sites": [["Cu", "1a", 0, 0, 0], ["Cu", "2i", 0.2727, 0.2189, 0.3183], ["P", "2i", 0.359, 0.3443, 0.7802], ["O", "2i", 0.1542, 0.6393, 0.6572], ["O", "2i", 0.2275, 0.2242, 0.0064], ["O", "2i", 0.3318, 0.661, 0.1682], ["O", "2i", 0.3759, 0.1411, 0.6377]], "relaxed_in": "r²SCAN", "starting_structure": "a calculated one from the Materials Project"}, "ground_state": {"method": "r²SCAN", "program": "our DFT code", "energy_above_hull_meV_per_atom": 0, "magnetic_order": "antiferromagnetic"}, "notes_on_the_results": {"notes": ["The remaining notes are on the crystal's structure and ground state.", "Without a U, the gap in r²SCAN of a compound with moments on an open d shell can be several times too narrow."]}, "run_times": {"this_property": ["Our DFT code, r²SCAN single point with density of states (26 atoms, 90 k-points, 715-point k-mesh for the density of states, spin-polarised): 1.8 min on 16 vCPUs (AMD EPYC)."]}}